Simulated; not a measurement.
{"formula": "Ni15Cu4Zn", "space_group": "P4/mmm", "property": "plasma frequency and Fermi velocity", "method": {"name": "r²SCAN", "program": "The DFT code and BoltzTraP2 26.3.1", "known_error": "In our tests on 28 metals, its plasma frequencies missed the measured ones by 13% in the median and were mostly too high, most of all in the magnets Fe and FeSn, at 1.7 and 2.6 times the measured."}, "notes": ["BoltzTraP2 interpolated the bands from 11448 irreducible k-points. The sums over the Fermi surface are at 300 K, without spin–orbit coupling. The plasma frequency is Drude's, unscreened. All electrons are taken to have one mean free path λ, which isn't calculated. Correlations that make electrons heavier are left out.", "These are the figures of the magnetic order that is given, and can change much with that order.", "The remaining notes are on the crystal's structure and ground state.", "r²SCAN can give a metal moments that are too large, or that the real one lacks, and can choose the wrong order."], "structure": {"cell": {"a": 3.504, "c": 17.529}, "sites": [["Ni", "1a", 0, 0, 0], ["Ni", "2e", 0, 0.5, 0.5], ["Ni", "2g", 0, 0, 0.2013], ["Ni", "2g", 0, 0, 0.4005], ["Ni", "4i", 0, 0.5, 0.1018], ["Ni", "4i", 0, 0.5, 0.3009], ["Cu", "2h", 0.5, 0.5, 0.2012], ["Cu", "2h", 0.5, 0.5, 0.4004], ["Zn", "1c", 0.5, 0.5, 0]], "relaxed_in": "r²SCAN", "starting_structure": "a calculated one from the Alexandria database"}, "values": {"plasma_frequency_eV": 5.3, "rms_fermi_velocity_1e5_m_per_s": 3.82, "resistivity_times_mean_free_path_1e-16_ohm_m2": 8.18, "lowest_plasma_frequency_eV": 5.11, "highest_plasma_frequency_eV": 5.39, "resistivity_times_mean_free_path_along_best_axis_1e-16_ohm_m2": 7.83, "resistivity_times_mean_free_path_along_worst_axis_1e-16_ohm_m2": 8.97, "spin_polarisation_of_current_percent": 33}, "ground_state": {"method": "r²SCAN", "program": "dft", "energy_above_hull_meV_per_atom": 48, "magnetic_order": "ferromagnetic"}, "notes_on_the_results": {"notes": ["The plasma frequency is 5.39 eV in the ab plane and 5.11 along c, with a root mean square of 5.30.", "The resistivity times λ is 7.83 × 10⁻¹⁶ Ω m² in the ab plane and 8.97 along c, with a harmonic mean of 8.18.", "The mean plasma frequency is 4.32 eV for the majority spin and 3.06 eV for the minority spin, which add in squares. In these sums the two spins have 0.15 and 0.64 states per eV and atom, with root-mean-square velocities of 7.07 and 2.47 × 10⁵ m/s. With one relaxation time, the current's spin polarisation is 33%, in favour of the majority spin."]}, "run_times": {"this_property": ["r²SCAN single point with band energies, 104 runs (20 atoms, 968 k-points, spin-polarised): from 37 s (bands at 112 k-points) to 6.0 min (bands at 208 k-points) on 16 vCPUs, summing to 3.8 h.", "BoltzTraP2, band interpolation and Boltzmann transport, 5 runs (20 atoms): from 22 s (44 bands, 56 irreducible k-points) to 83 s (45 bands, 1,600 irreducible k-points) on 4 vCPUs (AMD EPYC), summing to 3.3 min.", "BoltzTraP2, band interpolation and Boltzmann transport, 2 runs (20 atoms, 46 bands): 2.1 min (4,300 irreducible k-points) and 15 min (11,448 irreducible k-points) on 32 vCPUs.", "Together these used 70 vCPU-hours."]}}